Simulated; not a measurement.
{"formula": "CsNaSeF6", "space_group": "P312", "property": "spin–orbit splittings at the band edges", "method": {"name": "r²SCAN with spin–orbit coupling", "program": "dft", "known_error": "In our tests on 11 semiconductors with no atom heavier than tellurium, r²SCAN's split-off energies were typically 5% under the measured ones (in Carrier and Wei, arXiv:cond-mat/0403409), while its gaps are usually too narrow, and its spin splittings have had only one test against measurement (Sakano et al., arXiv:1205.3005)."}, "notes": ["The bands, and so the gap, were made self-consistent with spin–orbit coupling, with no atom moved.", "Coordinates of k are in the reciprocal axes of the conventional cell.", "The remaining notes are on the crystal's structure and ground state.", "The gap of a halide in r²SCAN is typically 25 to 35% too narrow, by our tests."], "caution": "Some of these results are doubtful; see the notes after them.", "structure": {"cell": {"a": 5.761, "c": 6.33}, "sites": [["Cs", "1a", 0, 0, 0], ["Na", "1d", "1/3", "2/3", 0.5], ["Se", "1f", "2/3", "1/3", 0.5], ["F", "6l", 0.4015, 0.0449, 0.6761]], "relaxed_in": "r²SCAN", "starting_structure": "a calculated one from the Alexandria database"}, "values": {"r²SCAN_gap_without_the_coupling_eV": 4.85, "r²SCAN_gap_with_the_coupling_eV": 4.75, "valence_top_at": "near k = (0.67, −0.33, 0.21)", "conduction_bottom_at": "near k = (0.33, 0.33, 0.33)", "valence_spin_splitting_meV": 16, "conduction_spin_splitting_meV": 240}, "ground_state": {"method": "r²SCAN", "program": "dft", "energy_above_hull_meV_per_atom": 75, "magnetic_order": "none"}, "notes_on_the_results": {"notes": ["Without the coupling, the conduction edge at A has three levels within 514 meV. With it, the second pair of levels there lies 500 meV higher than the first, and the third 713 meV higher. The closest fit to one threefold level has a split-off energy of 380 meV. That doesn't count as a value, since levels so far apart may be unrelated, and fit by chance.", "Without the coupling, the valence edge isn't a threefold level that lies clear of the other bands, so it gets no split-off energy.", "Spins at the valence edge: the band's two branches lie 16 meV apart, with their spins along [0 0 1]. The edge is a valley away from the k-points at which time reversal makes them meet, so it has no linear coefficient.", "Spins at the conduction edge: the band's two branches lie 237 meV apart, with their spins along [0 0 1]. The edge is a valley away from the k-points at which time reversal makes them meet, so it has no linear coefficient. Of such points the band comes nearest to the edge at A, 25 meV higher, near which its branches part by 2αk, with α of 0.06 eV Å across [0 0 1] and next to nothing along it."]}, "run_times": {"this_property": ["r²SCAN+SOC single point with band energies (9 atoms, 4×4×4 k-mesh, with a search for the band edges over many further k-points): 15 s on 16 vCPUs (AMD EPYC)."]}}